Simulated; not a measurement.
{"formula": "SrBiO3", "space_group": "R3", "property": "infrared spectrum", "method": {"name": "r²SCAN, from the harmonic vibrations at Γ and the Born charges", "program": "dft", "known_error": "In our tests of r²SCAN on 200 measured infrared and Raman lines of 41 crystals, half of the frequencies were within 1.6% and nine in ten within 7%, soft ones worst, but no intensity was compared with a measurement."}, "notes": ["By symmetry, the optical modes are 9A + 9E, seen in both Raman and infrared spectra.", "Only a few kinds of bond are examined in naming a mode's motion, so it may also stretch others.", "The lines are at their harmonic, transverse frequencies. Stability away from Γ wasn't calculated. Intensities are areas, averaged over directions and for a mole of the formula as it's written. A relative one has the largest as 100. Brackets give the direction of the field that is absorbed. Only the main shares of the kinetic energy are given.", "r²SCAN can greatly overstate the polar distortion of a salt of Pb or Bi, and the frequencies and the static permittivity may then be well off.", "The values leave out spin–orbit coupling.", "The remaining notes are on the crystal's structure and ground state.", "The gap in r²SCAN is typically 20 to 30% too narrow, by our tests."], "values": {"infrared_active_lines": 18, "strongest_line_cm-1": 248, "its_intensity_km_per_mol": 809, "total_intensity_km_per_mol": 3814, "highest_polar_longitudinal_frequency_cm-1": 578, "lines": [{"frequency_cm-1": 100, "symmetry": "A (∥ c)", "relative_intensity": 0, "raman_active": true, "kinetic_energy": "Bi 88%"}, {"frequency_cm-1": 105, "symmetry": "E (⊥ c)", "relative_intensity": 33, "raman_active": true, "kinetic_energy": "Bi 59%, Sr 28%"}, {"frequency_cm-1": 140, "symmetry": "E (⊥ c)", "relative_intensity": 21, "raman_active": true, "kinetic_energy": "Sr 68%, Bi 22%"}, {"frequency_cm-1": 140, "symmetry": "A (∥ c)", "relative_intensity": 5, "raman_active": true, "kinetic_energy": "Sr 84%"}, {"frequency_cm-1": 160, "symmetry": "A (∥ c)", "relative_intensity": 14, "raman_active": true, "kinetic_energy": "Sr 75%"}, {"frequency_cm-1": 168, "symmetry": "E (⊥ c)", "relative_intensity": 32, "raman_active": true, "kinetic_energy": "Sr 61%, Bi 22%, O 17%"}, {"frequency_cm-1": 186, "symmetry": "E (⊥ c)", "relative_intensity": 33, "raman_active": true, "kinetic_energy": "O 80%"}, {"frequency_cm-1": 222, "symmetry": "A (∥ c)", "relative_intensity": 0, "raman_active": true, "kinetic_energy": "O 92%"}, {"frequency_cm-1": 248, "symmetry": "E (⊥ c)", "relative_intensity": 100, "raman_active": true, "kinetic_energy": "O 78%, Bi 18%"}, {"frequency_cm-1": 262, "symmetry": "A (∥ c)", "relative_intensity": 0, "raman_active": true, "kinetic_energy": "O 99%"}, {"frequency_cm-1": 284, "symmetry": "E (⊥ c)", "relative_intensity": 72, "raman_active": true, "kinetic_energy": "O 93%"}, {"frequency_cm-1": 308, "symmetry": "A (∥ c)", "relative_intensity": 47, "raman_active": true, "kinetic_energy": "O 82%, Bi 17%", "motion": "stretches Bi–O"}, {"frequency_cm-1": 353, "symmetry": "E (⊥ c)", "relative_intensity": 1, "raman_active": true, "kinetic_energy": "O 100%", "motion": "stretches Bi–O"}, {"frequency_cm-1": 430, "symmetry": "A (∥ c)", "relative_intensity": 17, "raman_active": true, "kinetic_energy": "O 98%", "motion": "stretches Bi–O"}, {"frequency_cm-1": 446, "symmetry": "E (⊥ c)", "relative_intensity": 18, "raman_active": true, "kinetic_energy": "O 98%", "motion": "stretches Bi–O"}, {"frequency_cm-1": 475, "symmetry": "A (∥ c)", "relative_intensity": 19, "raman_active": true, "kinetic_energy": "O 97%", "motion": "stretches Bi–O"}, {"frequency_cm-1": 496, "symmetry": "E (⊥ c)", "relative_intensity": 56, "raman_active": true, "kinetic_energy": "O 96%", "motion": "stretches Bi–O"}, {"frequency_cm-1": 576, "symmetry": "A (∥ c)", "relative_intensity": 0, "raman_active": true, "kinetic_energy": "O 100%", "motion": "stretches Bi–O"}]}, "structure": {"cell": {"a": 6.001, "c": 15.801}, "sites": [["Sr", "3a", 0, 0, 0], ["Sr", "3a", 0, 0, 0.2686], ["Bi", "3a", 0, 0, 0.4842], ["Bi", "3a", 0, 0, 0.7834], ["O", "9b", 0.0628, 0.388, 0.066], ["O", "9b", 0.068, 0.7305, 0.55]], "relaxed_in": "r²SCAN", "starting_structure": "a calculated one from the Alexandria database"}, "ground_state": {"method": "r²SCAN", "program": "dft", "energy_above_hull_meV_per_atom": 39, "magnetic_order": "none"}, "notes_on_the_results": {"notes": ["The Born charges, as means over directions and each element's atoms, are 2.63 for Sr, 4.36 for Bi and −2.33 for O. A line's dipole needn't follow from the mean Born charges, since their principal values run from 2.57 to 5.24 for Bi and from −3.26 to −1.38 for O.", "The remaining notes are on the crystal's structure and ground state.", "The crystal lies 39 meV per atom above another structure of this formula, a measured one (COD 1008815) in space group P2_1/c."]}, "run_times": {"this_property": ["r²SCAN DFPT Γ-point phonons, permittivity and Born charges with their ground state (10 atoms, 98 k-points, further k-points of its own for the field's response): 24 s on 16 vCPUs (AMD EPYC)."]}}